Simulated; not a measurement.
{"formula": "Ta2Nb4Au3C3", "space_group": "C2/c", "property": "orbital make-up of the electronic states", "method": {"name": "r²SCAN, with Löwdin's projections of the states", "program": "our DFT code", "known_error": "In our tests on 61 crystals, our DFT code and VASP agreed within 0.05 eV on a centre and 1 point on a share nine times in ten, but another choice of orbitals often changes a share by 10 to 60% of itself, and typically moves a centre by 0.1 eV, or by 0.3 for an early metal's d and 0.7 for a metal's p."}, "notes": ["Our DFT code projects the states on free atoms' orbitals, made orthogonal by Löwdin's method, and our own script averages over energy, so counts and shares are approximate.", "A shell's centre is the mean energy of the middle 80% of its filled states, over all its element's atoms, and its marks are the means around their 10% and 90% points. Its count includes its share of the bonds, so a formally empty shell has one too.", "Energies are from the Fermi level, and states are counted down to −12 eV, or −17 for Ta 5d, Nb 4d and C 2p. A shell may have gaps between its marks, so its centre is a mean and needn't be a level. Weight in a distant band can pull a mark far out, and the centre too.", "Densities of states are of both spins, and are converged to about 5%, except beside narrow peaks and in dips. Those at the Fermi level are averaged over about 0.1 eV, so beside a steep edge they take in its tail.", "The rest of the states lies in shells that aren't named, such as most elements' outer s, or in no orbital, as between the atoms. Most metals' empty p shells aren't projected on, so their neighbours' counts and shares take in part of that weight.", "These states are calculated without spin–orbit coupling, which would split Au 5d and Ta 5d."], "values": {"filled_shells": {"Ta 5d": {"electrons_per_atom": 3.8, "centre_eV": -3.38, "lower_mark_eV": null, "upper_mark_eV": -0.6}, "Nb 4d": {"electrons_per_atom": 4.1, "centre_eV": -3.17, "lower_mark_eV": -7.7, "upper_mark_eV": -0.5}, "Au 5d": {"electrons_per_atom": 9.5, "centre_eV": -4.81, "lower_mark_eV": -6.0, "upper_mark_eV": -3.1}, "C 2p": {"electrons_per_atom": 3.2, "centre_eV": -4.77, "lower_mark_eV": -6.5, "upper_mark_eV": -3.3}}, "states_at_the_fermi_level_per_eV_per_atom": 0.5, "mean_states_per_eV_per_atom_in_ranges_from_the_fermi_level": {"−1.5 to 0 eV": 0.6, "−0.3 to 0 eV": 0.55, "0 to 0.3 eV": 0.47, "0 to 1.5 eV": 0.44}, "shares_at_the_fermi_level_percent": {"Nb 4d": 51, "Ta 5d": 23, "Au 5d": 8, "C 2p": 4, "the rest": 14}, "states_at_the_fermi_level_per_eV_per_atom_of_its_element": {"Ta 5d": 0.67, "Nb 4d": 0.76, "Au 5d": 0.16, "C 2p": 0.087}}, "structure": {"cell": {"a": 9.464, "b": 5.468, "c": 14.173, "beta": 102.87}, "sites": [["Ta", "8f", 0.0556, 0.0839, 0.9145], ["Nb", "8f", 0.1122, 0.4184, 0.0863], ["Nb", "8f", 0.2204, 0.4158, 0.4137], ["Au", "4e", 0, 0.5896, 0.25], ["Au", "8f", 0.1635, 0.0803, 0.2497], ["C", "4c", 0.25, 0.25, 0], ["C", "8f", 0.0822, 0.2467, 0.5]], "relaxed_in": "r²SCAN", "starting_structure": "a calculated one from the Open Quantum Materials Database"}, "ground_state": {"method": "r²SCAN", "program": "our DFT code", "energy_above_hull_meV_per_atom": 17, "magnetic_order": "none"}, "notes_on_the_results": {"notes": ["Part of Ta 5d lies far down, among the s bands, which pull its lower mark down to −8.0 eV, so that isn't given as a value.", "Within 1.5 eV of the Fermi level the density of states, per eV and atom and averaged over about 0.1 eV, is highest (0.88) at −1.20 eV. It stays above half of that from −2.28 to −0.53 eV, which reaches beyond those 1.5 eV. Within 1.5 eV of the Fermi level it is lowest (0.27) at +0.90 eV."]}, "run_times": {"this_property": ["Our DFT code, r²SCAN single point with density of states (24 atoms, 8×8×8 k-mesh, 14×14×14 k-mesh for the density of states): 3.8 min on 16 vCPUs (AMD EPYC)."]}}